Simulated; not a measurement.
{"formula": "AgTiF6", "space_group": "P-1", "property": "lattice thermal conductivity", "of": {"temperature_K": 300}, "method": {"name": "the phonons' Boltzmann equation with three-phonon, four-phonon and isotope scattering but none by spins, and wave-like tunnelling between branches, on forces from r²SCAN", "program": "The DFT code, phono3py 4.13 and FourPhonon 1.3, with our own scripts for the force constants", "known_error": "In our test of r²SCAN near 300 K on 7 crystals with such strongly damped phonons, it was typically a factor of 1.4 from the measured value, and mostly too low. None of those was a metal or a magnet, or held hydrogen."}, "notes": ["The conductivity is a mean over directions, for the perfect lattice as it is at 0 K, whether or not that survives to this temperature.", "The force constants were fitted to the forces in 86 randomly displaced supercells, with Born charges found by perturbation theory with PBEsol+U, on the crystal as relaxed in that, with a U of 5 eV on Ag.", "The forces are those of the antiferromagnetic state that was calculated, at 0 K. Heat that the spins carry is left out, and so is their scattering of phonons. That scattering would lower the lattice's part, above all where the spins are disordered. In our test at 300 K, MnF₂, MnO and MnTe, and NiO and Fe₂O₃ with a U, came out at 0.7 to 1.4 times their measured conductivities, but Cr₂O₃ at 3.4 times.", "The strongest bonds set the cubic forces' share, which says little of a loosely held atom.", "The carriers' medians are weighted by the heat that each mode carries, and that of the free path needn't be the product of the other two. These medians follow whichever modes still carry the heat, so more scattering can raise them.", "Branches are counted from the lowest at each wavevector.", "The phonons' mesh has 1,331 wavevectors, and a listed mode's share of the heat is that of all its equivalent wavevectors together. The modes nearest Γ also stand for the longer waves that the mesh misses, so their shares, and those of the lowest frequencies, depend on the mesh. The four-phonon rates are sampled at random, so the lifetime and share of a mode that is scattered mostly that way can be far off.", "Tunnelling between branches is in the conductivity, and is left out of the shares of the heat and of the medians.", "The grains' walls are taken to scatter every phonon. The values by axis within one grain have the bulk crystal's tunnelling.", "An element's sites are numbered in the order in which the structure lists them.", "The heat capacity and the diffusivity too are the vibrations' alone.", "Wavevectors q are in the reciprocal axes of the conventional cell.", "The remaining notes are on the crystal's structure and ground state.", "r²SCAN can choose the wrong magnetic order, or give one to a crystal that really has none."], "caution": "Some of these results are doubtful; see the notes after them.", "structure": {"cell": {"a": 5.07, "b": 5.2, "c": 5.788, "alpha": 93.59, "beta": 116.8, "gamma": 119.23}, "sites": [["Ag", "1a", 0, 0, 0], ["Ti", "1g", 0, 0.5, 0.5], ["F", "2i", 0.1271, 0.3988, 0.2635], ["F", "2i", 0.1506, 0.2946, 0.7118], ["F", "2i", 0.474, 0.8818, 0.7291]], "relaxed_in": "r²SCAN", "starting_structure": "a measured one from the Crystallography Open Database"}, "values": {"conductivity_W_per_m_K": 2.1, "conductivity_by_axis_W_per_m_K": {"a": 2.1, "b": 1.8, "c": 2.1}, "principal_conductivities_W_per_m_K": [1.4, 2.1, 2.7], "isotopically_pure_conductivity_W_per_m_K": 2.1, "conductivity_in_100_nm_grains_W_per_m_K": 1.8, "conductivity_by_axis_within_one_100_nm_grain_W_per_m_K": {"a": 1.9, "b": 1.6, "c": 1.9}, "frequency_below_which_heat_is_carried_in_100_nm_grains_cm-1": {"50%": 53, "90%": 436}, "percent_of_heat_by_the_lowest_three_branches_in_100_nm_grains": 67, "lattice_thermal_diffusivity_mm2_per_s": 0.82, "isochoric_heat_capacity_MJ_per_m3_K": 2.52, "heat_carriers": {"median_free_path_nm": 5.4, "median_speed_km_per_s": 2.4, "median_lifetime_ps": 2.3, "percent_of_heat_capacity_that_carries_half_the_heat": 2.2}, "frequency_below_which_heat_is_carried_cm-1": {"50%": 47, "90%": 367}, "percent_of_heat_by_frequency_cm-1": {"0 to 100": 74, "100 to 200": 9, "200 to 300": 3, "300 to 400": 4, "400 to 500": 2, "500 to 600": 5, "over 600": 3}, "percent_of_heat_by_branch": {"1": 26, "2": 28, "3": 18, "4": 3, "5": 2, "6": 1, "7 to 24": 23}, "modes_that_carry_the_most_heat": [{"branch": 3, "at": "q = (0, 1/11, 0)", "equivalent_wavevectors": 2, "frequency_cm-1": 23, "speed_km_per_s": 4.3, "lifetime_ps": 13, "percent_of_heat": 1.5}, {"branch": 3, "at": "q = (0, 0, 1/11)", "equivalent_wavevectors": 2, "frequency_cm-1": 24, "speed_km_per_s": 3.9, "lifetime_ps": 17, "percent_of_heat": 1.5}, {"branch": 2, "at": "q = (1/11, −1/11, 0)", "equivalent_wavevectors": 2, "frequency_cm-1": 21, "speed_km_per_s": 4.0, "lifetime_ps": 13, "percent_of_heat": 1.4}, {"branch": 1, "at": "q = (0, 1/11, 0)", "equivalent_wavevectors": 2, "frequency_cm-1": 17, "speed_km_per_s": 3.4, "lifetime_ps": 18, "percent_of_heat": 1.3}, {"branch": 2, "at": "q = (0, 1/11, −1/11)", "equivalent_wavevectors": 2, "frequency_cm-1": 10, "speed_km_per_s": 2.3, "lifetime_ps": 41, "percent_of_heat": 1.3}, {"branch": 2, "at": "q = (0, 1/11, 0)", "equivalent_wavevectors": 2, "frequency_cm-1": 18, "speed_km_per_s": 3.2, "lifetime_ps": 18, "percent_of_heat": 1.1}, {"branch": 1, "at": "q = (1/11, −1/11, 0)", "equivalent_wavevectors": 2, "frequency_cm-1": 10, "speed_km_per_s": 3.3, "lifetime_ps": 16, "percent_of_heat": 1.1}, {"branch": 3, "at": "q = (1/11, −1/11, 0)", "equivalent_wavevectors": 2, "frequency_cm-1": 23, "speed_km_per_s": 3.8, "lifetime_ps": 11, "percent_of_heat": 1.1}], "heat_capacity_weighted_anharmonic_linewidth_percent_of_frequency": 6.7, "cubic_forces_at_classical_thermal_displacements_percent_of_harmonic": 22, "four_phonon_percent_of_heat_carrying_phonons_scattering": 26, "tunnelling_percent_of_conductivity": 20}, "ground_state": {"method": "r²SCAN", "program": "dft", "energy_above_hull_meV_per_atom": 0, "magnetic_order": "antiferromagnetic"}, "notes_on_the_results": {"notes": ["The direction of the lowest principal value lies 40° from b.", "The conductivity would be 34% higher without four-phonon scattering, and 1% lower in the relaxation-time approximation.", "Our own correction for the longest sound waves, which phono3py's mesh samples poorly, gives 8% of the conductivity.", "Tunnelling isn't calculated again for the mean values without four-phonon scattering, with one isotope of each element and in grains, but is held at 0.41 W/(m K).", "By the fitted force constants, the lowest optical mode at Γ is 89 cm⁻¹, with 100% of its kinetic energy on F (48% on F1 and 28% on F3); and the lowest mode of the waves that double the cell, at q = (0, 1/2, 1/2), is 30 cm⁻¹, with 51% of its kinetic energy on Ag, 31% on F (16% on F1 and 13% on F3) and 18% on Ti. Under 40 cm⁻¹ the fit can be off by tens of cm⁻¹, and can hide a weak instability.", "At 300 K its phonons are strongly damped. Heat then also shifts their frequencies, which is left out, and can change the value by a third or more.", "A separate calculation of its harmonic spectrum, by frozen waves, found no imaginary mode at its own wavevectors.", "The remaining notes are on the crystal's structure and ground state.", "Without a U, the gap in r²SCAN of a compound with moments on an open d shell can be several times too narrow."]}, "run_times": {"this_property": ["Drawing of randomly displaced supercells: 2 s on 4 vCPUs (Intel Xeon).", "r²SCAN single point, 90 runs (spin-polarised): from 13 s (48 atoms, 2×2×2 k-mesh) to 80 s (80 atoms, 18 k-points) on 16 vCPUs (AMD EPYC), summing to 53 min.", "PBEsol+U single point, 4 runs (16 atoms, spin-polarised): from 9 s (24 k-points, light settings) to 15 s (48 k-points) on 4 vCPUs (AMD EPYC), summing to 49 s.", "PBEsol+U single point (16 atoms, 168 k-points, spin-polarised): 15 s on 16 vCPUs (AMD EPYC).", "PBEsol+U search for the lowest filling of the orbitals, 2 runs (16 atoms, 18 k-points, spin-polarised, light settings): 10 to 13 s each on 4 vCPUs (AMD EPYC).", "PBEsol+U relaxation (16 atoms, 48 k-points, spin-polarised, 8 steps): 17 s on 16 vCPUs (AMD EPYC).", "PBEsol+U single point with band energies, 3 runs (16 atoms, 168 k-points, spin-polarised): from 14 s (bands at 30 k-points) to 21 s (bands at 145 k-points) on 16 vCPUs (AMD EPYC), summing to 54 s.", "PBEsol+U DFPT permittivity and Born charges with their ground state (16 atoms, 75 k-points, 144-point k-mesh for the field's response in a reduced basis, spin-polarised): 3.1 min on 16 vCPUs (AMD EPYC).", "phono3py and FourPhonon, phonon Boltzmann transport with three-phonon scattering and randomly sampled four-phonon processes, after a fit of force constants to given forces (8 atoms, 1,331 three-phonon q-points): 8.4 min on 16 vCPUs (AMD EPYC).", "Together these used 18 vCPU-hours."]}}